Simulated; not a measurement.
{"title": "On chlorinated monoclinic HfO₂(-111), with 9.2 Cl per nm², one Hf atom takes 2 NMe₃", "sort": "ligand addition", "process": "A model of a step in thermal atomic layer etching. Materials and reagents are varied systematically, so this pair needn't be a known or workable etch.", "surface": "chlorinated monoclinic HfO₂(-111), with 9.2 Cl per nm². The reacting atom is one of the top Hf atoms, chosen for its bonds to Cl. As prepared it has 4 O and 3 Cl as neighbours, of which no Cl is terminal. But the starting surface here is a rebuilt form that a search found, 0.76 eV below the prepared one in r²SCAN+rVV10, in which the Hf atom has already come out onto the surface, 3.2 Å from its site, and has 5 Cl and 1 O as neighbours. Some O and Cl have also changed sites.", "notation": "Each energy is that of its equation's right side less the left, so it's negative where energy is released. What isn't in square brackets is a gas. NMe₃ is trimethylamine.", "series": [{"series": "On chlorides, heavier halides and chlorinated surfaces, a metal atom takes 2 NMe₃", "what_changes": "the surface", "here": "chlorinated monoclinic HfO₂(-111), with 9.2 Cl per nm²"}, {"series": "On chlorinated monoclinic HfO₂(-111), with 9.2 Cl per nm², one Hf atom takes 2 of a neutral base", "what_changes": "the ligand", "here": "NMe₃"}, {"series": "On chlorinated monoclinic HfO₂(-111), with 9.2 Cl per nm², one Hf atom takes one NMe₃ after another", "what_changes": "their number", "here": 2}], "method": {"slab": "The slab was cut from the bulk crystal, with 3 trilayers, of which the lowest is held. Some of the top layer's O were each exchanged for two Cl, at places that were sought with the learned potential PET-MAD and ranked in r²SCAN+rVV10. Its back has the same ending, which is held too. For this record DFT relaxed all but the 42 held atoms of the slab's 120 (Hf₃₆O₆₀Cl₂₄), in a periodic cell of 11.87 by 12.09 Å at 114° (1.31 nm²) that is 30 Å high.", "dft": "Plane-wave PAW DFT in our DFT code, with a cutoff of 570 eV (around which the plane waves fade out), the Γ point alone, Gaussian smearing of 0.02 eV and a dipole correction. Each gas is one molecule in a box, at the same cutoff. Structures were converged on r²SCAN+rVV10's own forces, to 0.03 eV/Å unless a doubt says otherwise, by our optimiser, in which a learned potential only chooses the next point. Each energy is then a single point with a search for lower electronic states, magnetic ones included. The values in HSE06-D3(BJ), rev-vdW-DF2, RPBE and ωB97M-V are such single points on r²SCAN+rVV10's structures, and not those methods' own minima or saddles. RPBE has no dispersion term, so can put a state that dispersion binds, as it does a large adsorbed molecule, far too high.", "search": "Each changed surface was searched with the potential PET-MAD-S 1.6, learned from r²SCAN without spin, with D3(BJ) added, in 288 to 624 relaxations from random starts, short hot dynamics, ligands placed anew and hops of anions. Only forms in which every ligand is whole and bonded to the reacting atom, and no other metal atom has moved by over 1.6 Å, were counted. Those counts include a deeper search, from new starts and with more moves of anions, for the starting surface, the surface with 1 NMe₃ on its Hf atom, the surface with 2 NMe₃ on its Hf atom and the surface without its Hf atom and 4 Cl. The prepared surface stays the start unless DFT puts another form over 0.1 eV lower. The vacancy was also searched without the limit on moves, which gained 0.1 eV at most. More starts were then made from these states' forms and their relatives' (with other ligands, or more or fewer, on this slab or a like one), and most were first relaxed and ranked with a second learned potential. Such a start led DFT to the given form of [the starting surface]. This record's counts and times leave out that ranking, and the starts that weren't kept. Molecules' shapes and spins were searched with the learned potential OrbMol-v2. DFT relaxed the lowest one or few of each, and its own lowest is given. A lower form may exist."}, "known_errors": ["This sort of step hasn't been checked against measurements on surfaces.", "A search with twice the effort and another seed led DFT to a form of one of the changed surfaces over 0.1 eV lower in 11 of 46 repeated cases (by up to 1.33 eV). Those repeats were made without any deeper search. On halides, slabs with 1.5 to 2.1 times the atoms changed 12 cases' energies by 0.076 eV on average (2.1% of their mean size), and by at most 0.22. VASP, on the same structures and where it found the same total moments, changed 26 cases' energies by 0.035 eV on average (1.3% of their mean size), and by at most 0.18. A finer k-mesh changed 24 cases' energies by 0.007 eV on average (0.2% of their mean size), and by at most 0.08.", "With two or more ligands on the atom, one search alone can miss a far lower form. ", "Molecules and crystals passed our check of the changes between like cases, against measured or tabulated enthalpies, which include the vibrations that these energies lack. r²SCAN+rVV10's mean errors, with their shares of the enthalpies' mean size, were 0.17 eV (5%) for 19 sublimations of halides, 0.10 eV (9%) for 13 gaseous dimers and adducts, 0.31 eV (33%) for 9 gas reactions that each exchange two to four F for Cl (half of it from InF₃ alone) and 0.33 eV (35%) for 4 reactions that form gaseous acetylacetonates. In the first two groups its values mostly lie above the enthalpies. On r²SCAN+rVV10's structures the four shares were 4, 8, 50 and 52% in HSE06-D3(BJ); 11, 10, 39 and 46% in rev-vdW-DF2; 43, 42, 41 and 53% in RPBE; 4, 5, 35 and 24% in ωB97M-V.", "Energies are electronic ones, extrapolated to no smearing, with no zero-point, thermal or entropy terms and no spin–orbit coupling. They hold for this slab and coverage, and the slab's size wasn't varied for this case.", "These are differences between minima. No barrier was calculated, nor any decomposition of the ligands, and each gas is the one written molecule, though some would condense or form larger ones."], "doubts": ["Its Cl are crowded, as close as about 3 Å, so taking one off also releases strain."], "values": [{"quantity": "energy to take up the last ligand", "definition": "[the surface with 1 NMe₃ on its Hf atom] + NMe₃ → [the surface with 2 NMe₃ on its Hf atom]", "eV": {"r²SCAN+rVV10": -0.61, "HSE06-D3(BJ)": -0.58, "rev-vdW-DF2": -0.57, "RPBE": 0.14, "ωB97M-V": -0.73}, "agreement": "The 4 methods with dispersion agree on the sign, and span 0.16 eV, or 26% of r²SCAN+rVV10's value. RPBE, without dispersion, has the opposite sign to r²SCAN+rVV10."}, {"quantity": "energy for the atom to leave with its ligands", "definition": "[the surface with 2 NMe₃ on its Hf atom] → [the surface without its Hf atom and 4 Cl] + HfCl₄(NMe₃)₂", "eV": {"r²SCAN+rVV10": 1.61, "HSE06-D3(BJ)": 1.88, "rev-vdW-DF2": 1.37, "ωB97M-V": 1.76}}, {"quantity": "energy for the atom to leave as its plain halide", "definition": "[the starting surface] → [the surface without its Hf atom and 4 Cl] + HfCl₄", "eV": {"r²SCAN+rVV10": 2.27, "HSE06-D3(BJ)": 2.53, "rev-vdW-DF2": 1.85, "RPBE": 0.02, "ωB97M-V": 2.51}, "agreement": "The 4 methods with dispersion agree on the sign, and span 0.68 eV, or 30% of r²SCAN+rVV10's value."}, {"quantity": "energy of the whole removal from this site", "definition": "[the starting surface] + 2 NMe₃ → [the surface without its Hf atom and 4 Cl] + HfCl₄(NMe₃)₂", "eV": {"r²SCAN+rVV10": 0.36, "HSE06-D3(BJ)": 0.74, "rev-vdW-DF2": 0.23, "ωB97M-V": 0.42}}], "notes": ["With 1 NMe₃, 1 of the surface's own O has changed site. That state's energy includes this, on which the methods can differ much.", "With 1 NMe₃, the Hf atom has moved 4.0 Å from its place in the rebuilt surface, and is already partly removed.", "In the search for the surface with 2 NMe₃ on its Hf atom, the learned potential met a form 0.22 eV below its own lowest, in which a ligand was no longer bonded to the reacting atom, and which DFT didn't calculate. That form was passed over, so the state may be metastable.", "With 2 NMe₃, 1 of the surface's own O has changed site. That state's energy includes this, on which the methods can differ much.", "With 2 NMe₃, the Hf atom has moved 5.6 Å from its place in the rebuilt surface, and is already partly removed.", "Around the vacancy, 1 of the surface's own O has changed site. That state's energy includes this, on which the methods can differ much."], "states": {"about": "All of these are r²SCAN+rVV10's, unless a key names another method. An atom's number is its place in the cell, and a bonded neighbour is any atom within about 1.3 times the sum of the covalent radii. A slab's gap and edges are those of the whole thin slab at its k-points, surface states and underside included, so they aren't the material's own. Where a molecule has no bound empty level, its LUMO is a state of its box. The dipole is the whole cell's, and is positive where its positive end is on top. Numbers differ from state to state. Positions are those of the reacting atom, its ligands and their bonded neighbours, or of the atoms around a vacancy, with the vacuum along +z.", "each": [{"state": "the starting surface", "formula": "Hf₃₆O₆₀Cl₂₄", "other_starts_relaxed_by_dft_lie_higher_by_eV": [0.72, 0.72, 0.75, 0.76], "bonded_neighbours_Å": {"Hf107": "O104 2.06, Cl109 2.29, Cl110 2.34, Cl120 2.50, Cl114 2.52, Cl116 2.86"}, "bonds_that_tie_it_to_the_surface_Å": {"Hf107": [2.06, 2.5, 2.52, 2.86]}, "bader_charges_e": {"Hf107": 2.5}, "gap_eV": {"r²SCAN+rVV10": 3.55, "HSE06-D3(BJ)": 4.51}, "band_edges_from_the_vacuum_eV": {"r²SCAN+rVV10": {"highest_filled": -7.9, "lowest_empty": -4.36}, "HSE06-D3(BJ)": {"highest_filled": -8.5, "lowest_empty": -4.0}}, "dipole_e_Å": -0.1, "positions_Å": "O104 6.71 9.08 15.71; Hf107 6.29 8.54 17.65; Cl109 7.94 8.76 19.23; Cl110 4.61 7.65 19.00; Cl114 7.03 6.25 16.92; Cl116 3.93 8.69 16.04; Cl120 5.54 10.93 17.63"}, {"state": "the surface with 1 NMe₃ on its Hf atom", "formula": "Hf₃₆C₃H₉NO₆₀Cl₂₄", "other_starts_relaxed_by_dft_lie_higher_by_eV": [0.21, 0.3, 2.36, 2.36, 2.41, 2.46], "bonded_neighbours_Å": {"Hf107": "Cl114 2.35, Cl116 2.35, Cl113 2.48, Cl111 2.51, Cl119 2.58, N121 2.40"}, "bonds_that_tie_it_to_the_surface_Å": {"Hf107": [2.48, 2.51, 2.58]}, "ligands'_bonds_to_metal_atoms_Å": ["NMe₃: N121–Hf107 2.40"], "rise_from_its_starting_place_Å": 1.25, "bader_charges_e": {"Hf107": 2.5, "N121": -1.11, "sum over the ligands": 0.11}, "gap_eV": {"r²SCAN+rVV10": 3.62, "HSE06-D3(BJ)": 4.6}, "dipole_e_Å": 0.93}, {"state": "the surface with 2 NMe₃ on its Hf atom", "formula": "Hf₃₆C₆H₁₈N₂O₆₀Cl₂₄", "other_starts_relaxed_by_dft_lie_higher_by_eV": [0.0, 0.85, 2.92, 2.92, 2.92, 2.92], "bonded_neighbours_Å": {"Hf107": "N121 2.37, N134 2.39, Cl116 2.37, Cl113 2.40, Cl114 2.41, Cl111 2.50"}, "bonds_that_tie_it_to_the_surface_Å": {"Hf107": [2.5]}, "ligands'_bonds_to_metal_atoms_Å": ["NMe₃: N121–Hf107 2.37", "NMe₃: N134–Hf107 2.39"], "rise_from_its_starting_place_Å": 2.17, "bader_charges_e": {"Hf107": 2.51, "N121": -1.11, "N134": -1.11, "sum over the ligands": 0.2}, "gap_eV": {"r²SCAN+rVV10": 3.63, "HSE06-D3(BJ)": 4.61}, "band_edges_from_the_vacuum_eV": {"r²SCAN+rVV10": {"highest_filled": -6.31, "lowest_empty": -2.68}, "HSE06-D3(BJ)": {"highest_filled": -6.92, "lowest_empty": -2.3}}, "dipole_e_Å": 1.12, "positions_Å": "Hf107 -0.97 6.22 19.82; Cl111 -1.11 7.37 17.60; Cl113 -0.50 8.40 20.71; Cl114 -1.50 4.26 18.53; Cl116 -0.78 4.93 21.80; N121 -3.20 6.68 20.46; C122 -3.76 7.76 19.60; C123 -4.04 5.46 20.30; C124 -3.33 7.12 21.87; H125 -3.77 7.45 18.56; H126 -3.16 8.66 19.71; H127 -4.79 7.96 19.91; H128 -5.06 5.69 20.61; H129 -3.64 4.66 20.92; H130 -4.04 5.15 19.26; H131 -4.38 7.31 22.08; H132 -2.75 8.03 22.02; H133 -2.96 6.34 22.53; N134 1.41 6.06 19.65; C135 1.97 7.05 18.68; C136 2.10 6.29 20.94; C137 1.77 4.70 19.18; H138 1.72 8.05 19.01; H139 1.54 6.88 17.70; H140 3.05 6.93 18.63; H141 3.18 6.20 20.78; H142 1.79 5.54 21.67; H143 1.86 7.28 21.31; H144 2.86 4.60 19.14; H145 1.36 4.53 18.19; H146 1.36 3.96 19.87"}, {"state": "NMe₃", "formula": "C₃H₉N", "bader_charges_e": {"N1": -1.03}}, {"state": "the surface without its Hf atom and 4 Cl", "formula": "Hf₃₅O₆₀Cl₂₀", "other_starts_relaxed_by_dft_lie_higher_by_eV": [0.0, 0.34, 0.34, 0.5], "bonded_neighbours_Å": {"Cl115": "Hf94 2.48, Hf101 2.60", "O104": "Hf88 1.93, Hf101 1.98", "Hf101": "O104 1.98, O98 1.98, O77 2.00, O93 2.15, O87 2.29, Cl115 2.60", "Hf94": "O99 2.06, O85 2.11, O82 2.12, O93 2.16, O73 2.22, Cl115 2.48, Cl111 2.68", "Cl108": "Hf59 2.53, Hf89 2.55", "Cl109": "Hf95 2.54, Hf100 2.62", "Hf89": "O105 2.04, O80 2.05, O85 2.20, O83 2.25, O71 2.34, Cl114 2.38, Cl108 2.55", "Hf88": "O104 1.93, O84 2.08, O92 2.14, O79 2.20, O72 2.24, O87 2.26, Cl113 2.69"}, "gap_eV": {"r²SCAN+rVV10": 3.48, "HSE06-D3(BJ)": 4.45}, "dipole_e_Å": 0.34, "positions_Å": "Hf88 2.24 9.04 14.48; Hf89 7.80 5.41 14.71; Hf94 8.46 9.37 14.71; Hf101 5.12 10.62 14.81; O104 3.85 9.27 15.52; Cl108 5.81 6.82 13.96; Cl109 3.71 5.14 16.27; Cl115 6.57 9.03 16.29"}, {"state": "HfCl₄(NMe₃)₂", "formula": "HfC₆H₁₈N₂Cl₄", "other_starts_relaxed_by_dft_lie_higher_by_eV": [0.12], "bonded_neighbours_Å": {"Hf1": "N19 2.40, N6 2.40, Cl5 2.41, Cl2 2.41, Cl4 2.41, Cl3 2.42"}, "bader_charges_e": {"Hf1": 2.51, "Cl2": -0.67, "Cl3": -0.68, "Cl4": -0.67, "Cl5": -0.67, "N6": -1.1, "N19": -1.1}, "homo_lumo_gap_eV": {"r²SCAN+rVV10": 4.5, "HSE06-D3(BJ)": 5.49}, "positions_Å": "Hf1 8.55 10.46 8.47; Cl2 10.88 10.61 9.05; Cl3 6.23 10.32 7.80; Cl4 8.03 10.43 10.83; Cl5 9.23 10.49 6.17; N6 8.21 12.83 8.54; C7 9.36 13.51 9.19; C8 8.07 13.39 7.17; C9 6.99 13.21 9.29; H10 10.27 13.31 8.63; H11 9.48 13.12 10.20; H12 9.18 14.58 9.23; H13 7.87 14.46 7.23; H14 7.24 12.89 6.66; H15 8.98 13.21 6.60; H16 6.89 14.30 9.29; H17 7.07 12.86 10.32; H18 6.12 12.76 8.83; N19 8.49 8.06 8.50; C20 9.79 7.52 8.97; C21 8.23 7.51 7.14; C22 7.43 7.53 9.39; H23 10.59 7.84 8.30; H24 9.74 6.42 8.99; H25 10.00 7.89 9.97; H26 8.18 6.42 7.20; H27 7.29 7.91 6.77; H28 9.03 7.80 6.47; H29 7.63 7.84 10.42; H30 6.47 7.92 9.08; H31 7.43 6.44 9.33"}, {"state": "HfCl₄", "formula": "HfCl₄", "bonded_neighbours_Å": {"Hf1": "Cl5 2.30, Cl4 2.30, Cl2 2.30, Cl3 2.30"}, "bader_charges_e": {"Hf1": 2.39, "Cl5": -0.6}}]}, "run_times": ["r²SCAN+rVV10 relaxation in our DFT code, with the learned potential PET-MAD choosing the steps, 31 runs (115 to 146 atoms): 49 to 377 s each on 16 vCPUs (AMD EPYC, AMD EPYC 9755, Intel Xeon).", "r²SCAN+rVV10 single point in our DFT code, with a search for lower electronic states, 31 runs (115 to 146 atoms): 109 to 387 s each on 16 vCPUs (AMD EPYC, AMD EPYC 9755, Intel Xeon).", "search for low forms with the learned potential PET-MAD and D3(BJ), 6 runs (115 to 146 atoms): 2,283 to 6,082 s each on 16 vCPUs (AMD EPYC, Intel Xeon).", "search for low forms with the learned potential PET-MAD and D3(BJ), 3 runs (115 to 120 atoms): 1,703 to 2,134 s each on 32 vCPUs (AMD EPYC, Intel Xeon).", "rev-vdW-DF2 single point in our DFT code, with a search for lower electronic states, 5 runs (115 to 146 atoms): 59 to 175 s each on 16 vCPUs (AMD EPYC, AMD EPYC 9755, Intel Xeon).", "RPBE single point in our DFT code, with a search for lower electronic states, 5 runs (115 to 146 atoms): 42 to 152 s each on 16 vCPUs (AMD EPYC, AMD EPYC 9755, Intel Xeon).", "HSE06-D3(BJ) single point in our DFT code, with a search for lower electronic states (120 atoms): 22 s on one H100.", "ωB97M-V single point in our DFT code, with a search for lower electronic states (120 atoms): 77 s on one H100.", "HSE06-D3(BJ) single point in our DFT code, with a search for lower electronic states, 3 runs (115 to 146 atoms): 547 to 1,027 s each on 16 vCPUs (AMD EPYC, Intel Xeon).", "a run of our DFT code that needed more memory, 2 runs (133 to 146 atoms): 905 to 3,597 s each on 16 vCPUs (AMD EPYC, Intel Xeon).", "ωB97M-V single point in our DFT code, with a search for lower electronic states, 2 runs (133 to 146 atoms): 4,170 to 4,240 s each on 32 vCPUs (AMD EPYC 9755, Intel Xeon).", "search for a molecule's low forms with the learned potential OrbMol-v2, 3 runs (5 to 31 atoms): 9 to 120 s each on 8 vCPUs (AMD EPYC, Intel Xeon).", "r²SCAN+rVV10 relaxation of a molecule in our DFT code, with the learned potential OrbMol-v2 choosing the steps, 4 runs (5 to 31 atoms): 17 to 60 s each on 16 vCPUs (AMD EPYC).", "r²SCAN+rVV10 single point of a molecule in our DFT code, with a search for lower electronic states, 2 runs (5 to 13 atoms): 40 to 41 s each on 8 vCPUs (AMD EPYC).", "rev-vdW-DF2 single point of a molecule in our DFT code, with a search for lower electronic states, 2 runs (5 to 13 atoms): 22 to 23 s each on 8 vCPUs (AMD EPYC).", "RPBE single point of a molecule in our DFT code, with a search for lower electronic states, 2 runs (5 to 13 atoms): 11 to 12 s each on 8 vCPUs (AMD EPYC).", "HSE06-D3(BJ) single point of a molecule in our DFT code, with a search for lower electronic states (13 atoms): 30 s on 8 vCPUs (AMD EPYC).", "ωB97M-V single point of a molecule in our DFT code, with a search for lower electronic states (13 atoms): 89 s on 8 vCPUs (AMD EPYC).", "HSE06-D3(BJ) single point in our DFT code, with a search for lower electronic states (115 atoms): 23 s on one H200.", "ωB97M-V single point in our DFT code, with a search for lower electronic states (115 atoms): 60 s on one H200.", "r²SCAN+rVV10 single point of a molecule in our DFT code, with a search for lower electronic states, 2 runs (31 atoms): 86 to 88 s each on 16 vCPUs (AMD EPYC, Intel Xeon).", "rev-vdW-DF2 single point of a molecule in our DFT code, with a search for lower electronic states (31 atoms): 89 s on 16 vCPUs (Intel Xeon).", "RPBE single point of a molecule in our DFT code, with a search for lower electronic states (31 atoms): 29 s on 16 vCPUs (Intel Xeon).", "HSE06-D3(BJ) single point of a molecule in our DFT code, with a search for lower electronic states (31 atoms): 246 s on 16 vCPUs (Intel Xeon).", "ωB97M-V single point of a molecule in our DFT code, with a search for lower electronic states (31 atoms): 681 s on 16 vCPUs (Intel Xeon).", "HSE06-D3(BJ) single point of a molecule in our DFT code, with a search for lower electronic states (5 atoms): 12 s on one H100.", "ωB97M-V single point of a molecule in our DFT code, with a search for lower electronic states (5 atoms): 16 s on one H200.", "ωB97M-V single point in our DFT code, with a search for lower electronic states (115 atoms): 2,744 s on 16 vCPUs (AMD EPYC)."]}